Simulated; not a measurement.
{"formula": "InP0.378Sb0.622", "space_group": "F-43m", "property": "random alloy", "of": {"alloy": "InP1-xSbx", "x": 0.622}, "method": {"name": "r²SCAN+rVV10 on a special quasirandom cell of 90 atoms, at 0 K and without the entropy of mixing; the gap is HSE06's without spin–orbit coupling, self-consistent on one k-point, plus what a dense mesh adds in the end members, and with degenerate band edges averaged", "program": "The DFT code, and icet 4.0 for the arrangement", "known_error": "In our tests on 14 alloys of tetrahedral semiconductors, the gap (with spin–orbit coupling, where that was calculated) was on average 0.2 eV narrower than the measured one (mostly at low temperature); and outside the nitrides the bowing was on average 0.1 eV off, and usually too small."}, "notes": ["The distances are means over each shared site's 4 nearest atoms.", "Our list of phases has no other structure of this formula, so none was compared."], "values": {"band_gap_eV": 0.5, "band_gap_with_spin_orbit_eV": 0.34, "gap_type": "direct", "valence_top_at": "Γ", "conduction_bottom_at": "Γ", "bowing_at_this_x_eV": 1.13, "end_members_gaps_in_this_structure_eV": {"InP": 1.42, "InSb": 0.37}, "mixing_energy_meV_per_atom": 33.1, "interaction_parameter_eV_per_shared_site": 0.282, "formation_energy_eV_per_atom": -0.225, "density_g_per_cm3": 5.44, "volume_Å3_per_atom": 30.86, "volume_above_vegards_law_percent": -0.4, "mean_nearest_neighbour_distances_Å": {"In–P": 2.59, "In–Sb": 2.8}}, "structure": {"cell": {"a": 6.274}, "sites": [["In", "4a", 0, 0, 0], [{"P": 0.378, "Sb": 0.622}, "4c", 0.25, 0.25, 0.25]], "relaxed_in": "r²SCAN+rVV10", "starting_structure": "one between the relaxed InP and InSb, both begun in the structure of InP, which is a measured one from the Crystallography Open Database"}, "ground_state": {"method": "r²SCAN+rVV10", "program": "dft", "energy_above_hull_meV_per_atom": 33}, "notes_on_the_results": {"notes": ["The gap with spin–orbit coupling is HSE06's, less the 0.16 eV that the coupling takes from r²SCAN+rVV10's gap in this cell.", "The structure is the supercell's average, in InP's symmetry, and the atoms lie up to 0.35 Å from its sites. A learned potential took the relaxation's first steps, and DFT finished it.", "The formation energy is relative to fcc In, black P (measured enthalpies start from red P or else from white P, which lies higher) and rhombohedral Sb."]}, "run_times": {"this_property": ["r²SCAN+rVV10 single point, 8 runs (2 atoms): from 2 s (9×9×9 k-mesh) to 20 s (360 k-points) on 4 vCPUs, summing to 50 s.", "r²SCAN+rVV10 relaxation, 2 runs (2 atoms, 4 steps): 5 s (6×6×6 k-mesh) and 20 s (11×11×11 k-mesh) on 4 vCPUs.", "r²SCAN+rVV10 relaxation (90 atoms, 2×2×2 k-mesh, 4 steps): 20 min on 16 vCPUs (AMD EPYC).", "r²SCAN+rVV10 single point with band energies, 7 runs (2 atoms): from 2 s (6×6×6 k-mesh, bands at 45 k-points) to 9 s (45 k-points, bands at 3 k-points) on 4 vCPUs, summing to 31 s.", "r²SCAN+rVV10 single point with band energies (90 atoms, 1 k-point, bands at 5 k-points): 8.1 min on 16 vCPUs (Intel Xeon).", "The learned potential PET-MAD, first guess at the structure, which DFT may not use (2 atoms): 13 s on 4 vCPUs (AMD EPYC).", "The learned potential PET-MAD, relaxations of the shaken end members, with the choice of their supercell (90 atoms): 76 s on 4 vCPUs (AMD EPYC).", "HSE06 single point with band energies, 4 runs (2 atoms, bands at 3 k-points): from 11 s (7×7×7 k-mesh) to 64 s (45 k-points) on 16 vCPUs, summing to 1.8 min.", "icet and the learned potential PET-MAD, search for a special quasirandom structure, and its relaxation to start DFT from (90 atoms): 60 s on 4 vCPUs (AMD EPYC).", "r²SCAN+rVV10+SOC single point with band energies, 2 runs (2 atoms, 45 k-points, bands at 3 k-points): 5 to 26 s each on 4 vCPUs.", "r²SCAN+rVV10+SOC single point with band energies (90 atoms, 1 k-point, bands at 1 k-point): 12 min on 32 vCPUs (AMD EPYC).", "HSE06 single point with unfolded bands (90 atoms, 1 k-point, bands at 2 k-points): 19 min on 32 vCPUs (AMD EPYC).", "Together these used 25 vCPU-hours.", "Its runs, timed or not, include those on its pure end members."]}}